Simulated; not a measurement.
{"formula": "Zr2V2Rh", "space_group": "I4/mmm", "property": "electric field gradients and quadrupole couplings", "method": {"name": "r²SCAN", "program": "dft", "known_error": "In our tests on 74 crystals, none a known magnet or with a U, 83 quadrupole couplings lay typically 10% from the measured ones, but small ones can be far off, and in four salts with nearly degenerate d orbitals Fe's Mössbauer splittings were mostly 1.6 to 3 times too large."}, "notes": ["The gradients are for atoms at rest. Vzz is the tensor's principal value of largest size. A coupling is the size of eQVzz/h, for the isotope's tabulated quadrupole moment Q (Stone, IAEA, INDC(NDS)-0833, 2021).", "The gradients are those of the magnetic state, whose order, uneven filling of the orbitals or slight distortion can give a site a gradient or an asymmetry that the structure's symmetry forbids. Where it makes a site's atoms differ, the largest is given. An NQR line leaves out the hyperfine field of that order, which would split it.", "The remaining notes are on the crystal's structure and ground state.", "r²SCAN can give a metal moments that are too large, or that the real one lacks, and can choose the wrong order."], "caution": "Some of these results are doubtful; see the notes after them.", "structure": {"cell": {"a": 3.267, "c": 16.192}, "sites": [["Zr", "4e", 0, 0, 0.3987], ["V", "4e", 0, 0, 0.2081], ["Rh", "2a", 0, 0, 0]], "relaxed_in": "r²SCAN", "starting_structure": "a guess, made by putting other elements into a known structure and scaling its cell"}, "values": {"sites": {"Zr": {"Vzz_1e21_V_per_m2": 2.15, "asymmetry": 0.02, "isotope": "91Zr", "quadrupole_coupling_size_MHz": 9.16, "highest_NQR_line_MHz": 2.75}, "V": {"Vzz_1e21_V_per_m2": 2.25, "asymmetry": 0.35, "Vzz_axis": "along c", "isotope": "51V", "quadrupole_coupling_size_MHz": 2.83, "highest_NQR_line_MHz": 0.598}, "Rh": {"Vzz_1e21_V_per_m2": -5.76, "asymmetry": 0.41}}}, "ground_state": {"method": "r²SCAN", "program": "dft", "energy_above_hull_meV_per_atom": 53, "magnetic_order": "antiferromagnetic"}, "notes_on_the_results": {"notes": ["By Löwdin's projections, V's d orbitals hold 3.92 electrons, and dxy + dx²−y² − (dxz + dyz)/2 − dz² is 0.00, with z along the axis of Vzz. These counts move charge from anions to cations, so they compare only between sites with like neighbours, and to about 0.03 electron. A positive imbalance makes Vzz more positive, but uneven p orbitals, which aren't counted, often outweigh it.", "At Zr and Rh, a coarser mesh of k-points may change the gradient by up to a quarter, or by 0.04 × 10²¹ V/m² where it is small.", "The remaining notes are on the crystal's structure and ground state.", "In its magnetic order, a distortion strains the crystal by up to 1.3%, which is averaged out in the structure that is given."]}, "run_times": {"this_property": ["r²SCAN single point with electric field gradients, 2 runs (10 atoms, spin-polarised): 40 s (1,080 k-points) and 79 s (2,250 k-points) on 16 vCPUs (AMD EPYC).", "r²SCAN single point (10 atoms, 512 k-points, spin-polarised): 3.3 min on 16 vCPUs (AMD EPYC).", "Together these used 85 vCPU-minutes."]}}